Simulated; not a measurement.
{"formula": "Mg2AgGa9", "space_group": "P4/mmm", "property": "Bader charges", "method": {"name": "r²SCAN, with Bader's analysis of the density", "program": "our DFT code", "known_error": "In our tests on over 100 crystals, our DFT code's and VASP's mean charges of an element differed by 0.01 e in the median, and by about 0.3 e at most, in perchlorates, where our DFT code's match a calculation with all the electrons."}, "notes": ["Sites are numbered by element in the order of the structure's list, and are given only where an element's atoms differ by 0.05 e or more.", "A Bader charge is not an oxidation state: in a salt it's usually smaller, and in an alloy it also counts how the atoms share the space.", "Our own script averages the atoms' charges, and gives any maximum of the density on a bond between two like atoms of a non-metal or metalloid to those atoms.", "Electrons between the atoms, as in an electride, count as an atom's unless the density has a maximum there."], "values": {"mean_charges_e": {"Mg": 1.58, "Ag": -0.17, "Ga": -0.33}, "charges_of_unlike_sites_e": {"Ga1": 0.0, "Ga2": -0.52, "Ga3": -0.53, "Ga4": -0.22}, "mean_basin_volumes_Å3": {"Mg": 6.3, "Ag": 18.4, "Ga": 20.2}}, "structure": {"cell": {"a": 4.118, "c": 12.554}, "sites": [["Mg", "2g", 0, 0, 0.3329], ["Ag", "1a", 0, 0, 0], ["Ga", "1c", 0.5, 0.5, 0], ["Ga", "2e", 0, 0.5, 0.5], ["Ga", "2h", 0.5, 0.5, 0.3343], ["Ga", "4i", 0, 0.5, 0.1634]], "relaxed_in": "r²SCAN", "starting_structure": "a calculated one from the Alexandria database"}, "ground_state": {"method": "r²SCAN", "program": "our DFT code", "energy_above_hull_meV_per_atom": 99, "magnetic_order": "none"}, "run_times": {"this_property": ["Our DFT code, r²SCAN single point with Bader charges (12 atoms, 432 k-points): 28 s on 4 vCPUs (AMD EPYC)."]}}